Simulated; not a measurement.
{"formula": "BaCaSn", "space_group": "P4/nmm", "property": "band gap", "method": {"name": "HSE06, without phonons or spin–orbit coupling, but for the values that name the coupling", "program": "dft", "known_error": "In our tests on 27 semiconductors to which it gave under 1 eV, HSE06 missed the measured gap by 0.2 eV on average."}, "notes": ["The change that spin–orbit coupling makes to the gap is from HSE06 made self-consistent with it.", "In our tests on 16 gaps under 4 eV, HSE06 with the coupling was 0.2 eV narrower than measured on average, and it can be 1 eV narrower in an ionic crystal."], "caution": "The crystal's structure or ground state is in some doubt; see the notes after the results.", "structure": {"origin_choice": 2, "cell": {"a": 5.272, "c": 8.415}, "sites": [["Ba", "2c", 0.25, 0.25, 0.3555], ["Ca", "2a", 0.75, 0.25, 0], ["Sn", "2c", 0.25, 0.25, 0.7759]], "relaxed_in": "r²SCAN", "starting_structure": "a calculated one from the Alexandria database"}, "values": {"band_gap_eV": 0.64, "gap_type": "indirect, but nearly direct", "valence_top_at": "Z", "conduction_bottom_at": "Γ", "least_direct_gap_eV": 0.65, "least_direct_gap_at": "Γ", "band_gap_with_spin_orbit_eV": 0.5, "least_direct_gap_with_spin_orbit_eV": 0.52}, "ground_state": {"method": "r²SCAN", "program": "dft", "energy_above_hull_meV_per_atom": 11, "band_gap_eV": 0.45, "band_gap_with_spin_orbit_eV": 0.34, "magnetic_order": "none"}, "notes_on_the_results": {"notes": ["The remaining notes are on the crystal's structure and ground state.", "The crystal lies 11 meV per atom above another structure of this formula, one from the Materials Project in space group Pnma."]}, "run_times": {"this_property": ["HSE06 single point with band energies, 2 runs (6 atoms, bands at 1 k-point): 8 s (18 k-points) and 14 s (64 k-points) on 16 vCPUs (AMD EPYC).", "HSE06+SOC single point with band energies (6 atoms, 18 k-points, bands at 1 k-point): 28 s on 16 vCPUs (AMD EPYC).", "Together these used 13 vCPU-minutes."]}}